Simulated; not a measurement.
{"formula": "Ca3HfZr2N6", "space_group": "C2/m", "property": "point defect", "of": {"defect": "Mn on Hf's site"}, "method": {"name": "r²SCAN supercell at one k-point, searched from several starting structures in PBEsol, relaxed in VASP, given its energies by single points in our DFT code, corrected for its size, and set against HSE06's band edges", "program": "VASP 6.6.1 for the supercells' structures, with our DFT code for their energies, our DFT code for the band edges and the permittivity, and pydefect 0.10.1 for the correction", "known_error": "Twenty-nine levels of Ti to Cu, nearly all in tetrahedral semiconductors, were 0.2 eV from measured ones on average, but both in gaps of over 3.5 eV were 0.8 too high; formation energies were 0.5 eV off for Schottky and Frenkel pairs, nearly all in halides, and a like calculation of neutral oxygen vacancies was 0.8 eV off. All those tests but the oxygen vacancies' had VASP's energies for the supercells, and not our DFT code's. The cells weren't relaxed again in our DFT code, which would usually change the energies only slightly."}, "notes": ["Charges from +3 to −1 were calculated, in a supercell of 72 atoms whose images lie 9.9 Å apart. There, at one mean-value k-point, away from Γ, VASP relaxed 32 defect structures with PBEsol, and then, with r²SCAN, the best at each charge that the defect held. A relaxation stops, often at its first step in the second functional, once it is predicted to gain under 4 meV more in the first or 8 meV in the second, and that gain is counted. One that runs out of steps may have up to 50 meV left. The size correction (after Kumagai and Oba) uses a static permittivity of 29 to 93 by axis.", "N₂ is taken as no richer than at 1000 K and 1 bar, and all else is at 0 K.", "Only the nearest neighbours are listed, so longer bonds may be left out."], "caution": "Some of these results are doubtful; see the notes after them.", "values": {"host_band_gap_eV": 1.41, "stable_charges": [0], "further_charges_may_be_stable": true, "transition_levels": [], "formation_energy_with_fermi_level_at_valence_band_top_eV": {"+3": 1.73, "0": 1.19}, "formation_energy_with_fermi_level_in_mid_gap_eV": 1.19, "growth_for_these_energies": {"favours_the_defect": "most", "chemical_potentials_from_elements_at_0_K_eV": {"Mn": -0.35, "Hf": -3.92}, "in_equilibrium_with": ["N₂ gas at 1000 K and 1 bar", "solid CaHfN₂ from the Materials Project", "solid CaMn₄N₄ from our own calculations", "solid Ca₃MnN₃ from the Materials Project"]}, "unpaired_electrons": {"0": 3}}, "structure": {"cell": {"a": 14.691, "b": 3.3, "c": 6.767, "beta": 105.31}, "sites": [["Ca", "2a", 0, 0, 0], ["Ca", "4i", 0.3335, 0, 0.6664], ["Hf", "2c", 0, 0, 0.5], ["Zr", "4i", 0.3337, 0, 0.1672], ["N", "4i", 0.1578, 0, 0.6016], ["N", "4i", 0.1744, 0, 0.0638], ["N", "4i", 0.4927, 0, 0.2718]], "relaxed_in": "r²SCAN", "starting_structure": "a calculated one from the Alexandria database"}, "ground_state": {"method": "r²SCAN", "program": "our DFT code", "energy_above_hull_meV_per_atom": 1, "magnetic_order": "none"}, "notes_on_the_results": {"notes": ["Aligned by the mean electrostatic potential, HSE06's valence-band top lies 0.45 eV below r²SCAN's, and its conduction-band bottom 0.12 eV above r²SCAN's, whose gap is 0.85 eV with the supercell's settings. These values leave out spin–orbit coupling, which narrows the ground state's gap by 0.02 eV. Unless it is said below, a deep level stays put while those edges move, so its depth changes by that edge's shift.", "The formation energies and levels are from single points in our DFT code with r²SCAN, at the same k-point, on the structures that VASP relaxed: the perfect cell's and the defect's at charges of +3, 0 and −1. The elements' energies are our DFT code's too, as the chemical potentials are. The structures, the spins and the orbitals that decide which states count are VASP's. So are r²SCAN's own gap and band edges above. Any other structure's energy is VASP's, plus the two codes' difference at the nearest of those charges.", "The defect is neutral at every Fermi level, with no level in the gap. No positive state was found to be stable in the gap (though the crossing (+3/0) lies only 0.18 eV inside the valence band).", "At a charge of 0, with three unpaired electrons and 94% of the atoms' spin on one Mn, it has 6 N at 1.99 to 2.43 Å, where Hf had 6 N at 2.24 Å.", "Where Mn has a partly filled d or f shell, its levels are less sure, since r²SCAN misplaces such a shell. At a charge of +3 a state with two unpaired electrons lay lowest in PBEsol, but had some of its charge in a band. So the one that was kept, with no unpaired electrons, may be an excited state, and that charge more stable than it seems.", "With the Fermi level at the valence-band top, the formation energy is 4.45 eV at a charge of −1. By these runs that charge is never stable, and in a larger cell the defect may not keep it.", "The remaining notes are on the crystal's structure and ground state.", "At its size, the gap in r²SCAN is typically 20 to 40% too narrow, by our tests, and can be under half the real one."]}, "run_times": {"this_property": ["Our DFT code, r²SCAN single point (12 atoms, 64 k-points): 11 s on 4 vCPUs (AMD EPYC).", "Our DFT code, HSE06 single point with band energies (12 atoms, 96 k-points, bands at 2 k-points): 52 min on 16 vCPUs (AMD EPYC).", "Our DFT code, r²SCAN single point with band energies (12 atoms, 135 k-points, bands at 4 k-points): 20 s on 4 vCPUs (Intel Xeon).", "Our DFT code, r²SCAN DFPT Γ-point phonons, permittivity and Born charges with their ground state (12 atoms, 160 k-points, further k-points of its own for the field's response): 89 s on 16 vCPUs (AMD EPYC).", "pydefect, finite-size charge corrections, 32 runs: 2 to 4 s each on 4 vCPUs, summing to 76 s.", "Our DFT code, r²SCAN single point, 4 runs (72 atoms, 1 k-point): from 23 s to 66 s (both of those: charged cell) on 4 vCPUs (Intel Xeon), summing to 3.3 min.", "Its runs, timed or not, include those on the perfect crystal, and any on an element, but not those behind its hull of competing phases."]}}